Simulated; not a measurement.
{"formula": "CsFe3(SeO3)2F6", "space_group": "P-3m1", "property": "electronic permittivity and Born charges", "method": {"name": "HSE06 perturbation theory, with the ions held, on the structure from r²SCAN+U (U = 2.5 eV on Fe), in its magnetic order", "program": "dft", "known_error": "In our tests of HSE06 on 15 magnetic insulators, beside four in which it gave no value or didn't finish, the electronic permittivity was typically 6% from the measured one, and no crystal's mean error was much over 10%, except in two compounds of Eu, whose values were 20 and 51% too high."}, "notes": ["The indices and the reflectance, at normal incidence, hold well below the gap and above the vibrations, and the polarisability is by Clausius and Mossotti's relation. A single permittivity is a mean over directions, and the single index and the reflectance follow from the mean electronic permittivity. The principal indices are listed lowest first, and the birefringence is their spread.", "Tensors have x along a and y in the plane of a and b, and a Born tensor is that of the atom at its site's listed position, with a row for each direction of the field. An element's sites are numbered in the structure's order.", "The structure's stability wasn't tested in HSE06.", "The remaining notes are on the crystal's structure and ground state.", "In our tests on oxides, the gap in r²SCAN with a U missed measured ones by 0.5 eV on average, and was about as often too wide as too narrow.", "r²SCAN+U can choose the wrong magnetic order, or give one to a crystal that really has none."], "caution": "The crystal's structure or ground state is in some doubt; see the notes after the results.", "structure": {"cell": {"a": 5.48, "c": 10.598}, "sites": [["Cs", "1a", 0, 0, 0], ["Fe", "1b", 0, 0, 0.5], ["Fe", "2d", "1/3", "2/3", 0.2775], ["Se", "2d", "1/3", "2/3", 0.7436], ["O", "6i", 0.4917, 0.5083, 0.8202], ["F", "6i", 0.1667, 0.8333, 0.3947]], "relaxed_in": "r²SCAN+U (U = 2.5 eV on Fe)", "starting_structure": "a calculated one from the Open Quantum Materials Database"}, "values": {"electronic_permittivity": 3.0, "refractive_index": 1.73, "principal_refractive_indices": [1.579, 1.805, 1.805], "birefringence": 0.225, "reflectance_below_the_gap": 0.072, "electronic_polarisability_Å3_per_formula_unit": 26.3, "electronic_permittivity_tensor": [[3.26, 0, 0], [0, 3.26, 0], [0, 0, 2.49]], "born_charges_e": [{"site": "Cs", "mean": 1.36, "tensor": [[1.27, 0, 0], [0, 1.27, 0], [0, 0, 1.53]]}, {"site": "Fe1", "mean": 3.79, "tensor": [[3.84, 0, 0], [0, 3.84, 0], [0, 0, 3.7]]}, {"site": "Fe2", "mean": 3.91, "tensor": [[4.5, 0, 0], [0, 4.5, 0], [0, 0, 2.73]]}, {"site": "Se", "mean": 2.97, "tensor": [[3.8, 0, 0], [0, 3.8, 0], [0, 0, 1.31]]}, {"site": "O", "mean": -1.84, "tensor": [[-2.9, 1.11, -0.3], [1.11, -1.62, 0.17], [0.14, -0.08, -0.99]]}, {"site": "F", "mean": -1.31, "tensor": [[-1.6, 0.42, 0.77], [0.42, -1.12, -0.44], [0.65, -0.37, -1.23]]}]}, "ground_state": {"method": "r²SCAN+U", "program": "dft", "energy_above_hull_meV_per_atom": 0, "magnetic_order": "ferrimagnetic", "kind_of_order_is_decided_in_this_method": false}, "notes_on_the_results": {"notes": ["The remaining notes are on the crystal's structure and ground state.", "The magnetic order is undecided, since the lowest states are too close to rank with confidence."]}, "run_times": {"this_property": ["HSE06 single point (18 atoms, 36 k-points, spin-polarised): 46 s on 16 vCPUs (AMD EPYC).", "HSE06 DFPT permittivity and Born charges with their ground state (18 atoms, 36 k-points, further k-points of its own for the field's response, spin-polarised): 4.2 min on 32 vCPUs (AMD EPYC).", "Together these used 2.5 vCPU-hours."]}}